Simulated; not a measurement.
{"series": "Loss of NMe2 from MH(NMe2) as a radical, in the gas", "what_changes": "the central atom, M", "about": "These values are gathered from the members' own records, and the series may have further members that aren't given here. A pair of members is compared in the methods that have both. The methods disagree on it if two put it in opposite orders, each by more than any stated margin, and it's otherwise too close to tell if one is within that margin. Signs are counted likewise. A percentage is null where the mean size is within the margin. Agreement between methods doesn't show that they're right.", "quantities": [{"quantity": "the reaction's enthalpy at 298 K, in kJ/mol", "methods_and_checks": ["Single points, in Gaussian bases, on PBE0-D3(BJ) structures, with shared vibrational and spin–orbit terms. CCSD(T) is in a triple-zeta basis, with MP2's correction to quadruple zeta. A member may never have been made. The check that follows covers only the members that are marked as within it. On 36 measured main-group bond enthalpies (nearly all to H, halogens or alkyls, and none of them to Ga or In), ωB97M-V is off by a mean of 10 kJ/mol (3.1%), and passes the marks that were set beforehand."], "members": [{"member": "ZnH(NMe2)", "ωB97M-V": 289.9, "PBE0-D3(BJ)": 274.8, "r²SCAN-D4": 270.5, "ωB97M(2)": 301.7, "CCSD(T)": 312.4}, {"member": "SeH(NMe2)", "ωB97M-V": 197.1, "PBE0-D3(BJ)": 195.1, "r²SCAN-D4": 182.0, "ωB97M(2)": 210.8, "CCSD(T)": 205.3}, {"member": "TeH(NMe2)", "note": "TeH has a degenerate ground state, whose spin–orbit lowering (about 22 kJ/mol to first order) is treated only roughly, and may be missed in part or wholly. Every method shares that error.", "ωB97M-V": 161.5, "PBE0-D3(BJ)": 159.3, "r²SCAN-D4": 145.2, "ωB97M(2)": 175.6, "CCSD(T)": 172.3}], "agreement": {"margin": 4.0, "all methods": {"on_each_member's_sign": {"agree": 3, "disagree": 0}, "on_each_pair's_order": {"agree": 3, "disagree": 0}}, "PBE0-D3(BJ) against ωB97M-V": {"on_each_member's_sign": {"agree": 3, "disagree": 0}, "on_each_pair's_order": {"agree": 3, "disagree": 0}, "mean_difference": -6.43, "mean_absolute_difference_as_percent_of_the_mean_size": 3.0, "mean_absolute_difference_in_changes_between_members_as_percent_of_their_mean_size": 10.2}, "r²SCAN-D4 against ωB97M-V": {"on_each_member's_sign": {"agree": 3, "disagree": 0}, "on_each_pair's_order": {"agree": 3, "disagree": 0}, "mean_difference": -16.9, "mean_absolute_difference_as_percent_of_the_mean_size": 7.8, "mean_absolute_difference_in_changes_between_members_as_percent_of_their_mean_size": 3.3}, "ωB97M(2) against ωB97M-V": {"on_each_member's_sign": {"agree": 3, "disagree": 0}, "on_each_pair's_order": {"agree": 3, "disagree": 0}, "mean_difference": 13.2, "mean_absolute_difference_as_percent_of_the_mean_size": 6.1, "mean_absolute_difference_in_changes_between_members_as_percent_of_their_mean_size": 1.8}, "CCSD(T) against ωB97M-V": {"on_each_member's_sign": {"agree": 3, "disagree": 0}, "on_each_pair's_order": {"agree": 3, "disagree": 0}, "mean_difference": 13.8, "mean_absolute_difference_as_percent_of_the_mean_size": 6.4, "mean_absolute_difference_in_changes_between_members_as_percent_of_their_mean_size": 11.1}}}, {"quantity": "the length of the bond that breaks, in Å", "methods_and_checks": ["Relaxed in PBE0-D3(BJ), in the DFT code. On 33 measured gas-phase bond lengths, PBE0-D3(BJ) is off by a mean of 0.009 Å (0.5%), and passes the marks that were set beforehand."], "members": [{"member": "ZnH(NMe2)", "PBE0-D3(BJ)": 1.802}, {"member": "SeH(NMe2)", "PBE0-D3(BJ)": 1.839}, {"member": "TeH(NMe2)", "PBE0-D3(BJ)": 2.016}]}]}